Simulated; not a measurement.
{"material": "amorphous Si₈₇Al₁₃ oxynitride with 76% N", "family": "silicate glasses and oxynitrides", "design": {"base": "Si", "second": "Al", "second_percent": 13, "third": null, "third_percent": 0, "fourth": null, "fourth_percent": 0, "nitrogen": 76}, "nominal_atomic_percent": {"Al": 5.41, "N": 44.36, "O": 14.01, "Si": 36.22}, "method": "One cell of this glass, which learned potentials quenched from the melt and DFT then relaxed. One cell's values scatter about the glass's. Springs kept the hot anions from pairing. So fast a quench leaves more disorder than a real glass has, and the composition may really crystallise or unmix. VASP then calculated the cells in r²SCAN+rVV10 at one k-point, without spin. A cell counts as relaxed if no force is over 0.15 eV/Å. A learned potential proposes how the ions follow a strain or a field, and directions in which it slides are pinned. That can leave one cell's modulus a fifth too high. The moduli are Voigt's averages, an upper bound. Neighbours are counted within 1.32 times the cation's usual distance to its three nearest anions, and their means are over the cations. The mean bond length averages each kind of bond's median. The formation energy is from the elements' crystals and molecules, whose runs had their own cutoff and k-meshes, with no correction. The electrons' responses are plain r²SCAN's. The spectrum is of independent electrons on a finer mesh, with the empty bands raised by HSE06's shift. Tauc's line is fitted where α is 30,000 to 200,000 per cm, and no gap is given where it ends well below the cells' lowest transitions. The index is at 633 nm, from ε∞ in a finite field, with that spectrum's dispersion.", "check_against_measurements": {"summary": "Against measurements on dense films and bulk glasses of oxides and oxynitrides, this method's mean error, and its root-mean-square error in a change, were: density 1% low and 5% (45 cases); Young's modulus 18% low and 21% (29 cases); index 1% high and 3% (34 cases); dielectric constant κ 3% low and 37% (76 cases); Tauc gap 13% low and 23% (31 cases, and 1 with no value). Over amorphous materials of all sorts, they were 1% high and 2% for 50 bond lengths, and 1% high and 13% for 53 coordination numbers. No formation energy or thermal conductivity was compared.", "properties": {"density": {"bar": "met", "least_change_taken_as_resolved": "12%"}, "Young's modulus": {"bar": "missed, with an error in a change of 21% (23% among films), against a bar of 11% and 64% for predicting no change", "least_change_taken_as_resolved": "26%"}, "refractive index": {"bar": "missed, with an error in a change of 4.1% among films, against a bar of 3.5% and 19% for predicting no change", "least_change_taken_as_resolved": "7%"}, "dielectric constant κ": {"bar": "missed, with an error in a change of 37% (45% among films), against a bar of 15% and 90% for predicting no change", "least_change_taken_as_resolved": "57%"}, "Tauc gap": {"bar": "missed, with an error in a change of 23%, against a bar of 9% and 39% for predicting no change", "least_change_taken_as_resolved": "26%"}, "mean bond length": {"bar": "missed, with an error in a change of 2.7% among films, against a bar of 2% and 22% for predicting no change", "least_change_taken_as_resolved": "4%"}, "mean coordination number": {"bar": "missed, with an error in a change of 13% (15% among films), against a bar of 10% and 69% for predicting no change", "least_change_taken_as_resolved": "17%"}}}, "atoms_in_the_cell": {"Al": 5, "N": 45, "O": 14, "Si": 37}, "density_g_per_cm3": 2.948, "youngs_modulus_gpa": 227.354, "mean_coordination": 3.976, "mean_bond_length_angstrom": 1.734, "formation_energy_ev_per_atom": -1.5, "static_dielectric_constant": 7.652, "refractive_index": 1.925, "tauc_gap_ev": 4.703, "bulk_modulus_gpa": 161.439, "shear_modulus_gpa": 89.843, "electronic_dielectric_constant": 3.614, "hse06_gap_between_levels_at_gamma_ev": 4.645, "failures": [], "structure_from_the_learned_potential": {"cubic_cell_side_angstrom": 10.461, "positions_angstrom": {"Al": [[5.423, 0.695, 8.075], [2.304, 7.182, 6.757], [4.754, 3.314, 8.482], [9.232, 1.791, 5.499], [9.468, 4.927, 4.489]], "N": [[4.267, 0.045, 6.697], [7.413, 4.68, 8.062], [5.867, 8.439, 0.309], [1.974, 1.239, 0.273], [6.673, 8.677, 3.233], [4.801, 4.59, 4.233], [2.222, 1.157, 5.026], [9.001, 4.749, 2.735], [10.163, 3.029, 4.366], [0.731, 0.663, 8.302], [8.479, 8.257, 9.898], [8.708, 10.399, 3.151], [4.179, 10.045, 3.818], [6.693, 9.863, 8.414], [3.05, 7.588, 0.174], [2.824, 6.057, 2.838], [1.062, 3.501, 9.072], [1.758, 8.947, 6.872], [2.367, 3.776, 4.303], [0.668, 9.052, 3.443], [1.097, 3.243, 6.692], [9.124, 2.34, 7.27], [10.407, 9.844, 0.725], [3.547, 2.113, 2.484], [4.445, 1.735, 9.208], [7.243, 10.184, 5.648], [0.827, 3.298, 1.641], [4.134, 10.339, 1.018], [0.845, 0.977, 2.851], [3.629, 3.987, 7.209], [8.558, 2.248, 1.869], [0.408, 7.67, 9.612], [7.071, 7.512, 7.092], [10.344, 0.334, 5.592], [9.648, 7.276, 1.86], [4.873, 6.086, 1.512], [1.941, 6.017, 8.059], [9.338, 9.07, 7.432], [7.585, 2.85, 9.679], [6.37, 2.139, 7.168], [0.418, 6.165, 4.337], [3.554, 9.717, 9.173], [7.386, 5.728, 0.431], [4.867, 1.942, 4.875], [2.013, 5.392, 0.234]], "O": [[5.385, 4.273, 9.78], [5.424, 6.631, 9.14], [8.937, 8.028, 4.516], [9.398, 6.398, 7.748], [9.818, 4.972, 0.197], [4.036, 7.88, 7.258], [5.316, 5.848, 6.529], [2.831, 5.992, 5.513], [7.611, 1.998, 4.528], [4.646, 7.279, 4.178], [8.258, 5.274, 5.627], [6.124, 1.13, 2.536], [7.58, 0.279, 0.319], [9.817, 1.696, 10.102]], "Si": [[1.943, 5.479, 4.118], [8.898, 5.713, 1.357], [7.599, 9.218, 7.108], [4.173, 4.936, 5.902], [3.143, 6.203, 1.186], [0.808, 4.207, 0.166], [4.182, 8.88, 0.096], [5.965, 6.708, 0.289], [1.874, 1.933, 1.851], [6.401, 1.452, 5.594], [1.986, 4.282, 7.782], [0.555, 0.587, 10.042], [0.257, 2.384, 7.963], [10.271, 10.184, 2.376], [9.811, 3.25, 2.577], [3.955, 3.094, 3.878], [4.527, 5.96, 3.194], [6.99, 4.468, 9.745], [1.827, 6.736, 9.615], [5.488, 7.053, 7.59], [8.308, 1.746, 0.237], [9.505, 7.785, 8.563], [1.04, 0.085, 4.351], [9.882, 8.249, 0.446], [0.3, 9.97, 7.053], [7.894, 9.254, 4.176], [3.488, 0.75, 10.099], [7.723, 2.956, 7.937], [1.342, 2.716, 5.119], [3.811, 0.636, 5.205], [7.149, 9.348, 9.986], [7.679, 1.278, 2.915], [3.302, 9.419, 7.536], [7.993, 5.946, 7.048], [5.206, 8.718, 3.816], [4.552, 0.66, 2.429], [10.221, 7.585, 3.56]]}}, "structure_relaxed_by_dft": {"cubic_cell_side_angstrom": 10.455, "positions_angstrom": {"Al": [[5.42, 0.698, 8.056], [2.292, 7.176, 6.737], [4.753, 3.317, 8.484], [9.236, 1.82, 5.503], [9.458, 4.926, 4.49]], "N": [[4.271, 0.034, 6.686], [7.402, 4.678, 8.063], [5.859, 8.441, 0.296], [1.974, 1.242, 0.273], [6.672, 8.658, 3.195], [4.803, 4.585, 4.233], [2.23, 1.146, 5.017], [8.995, 4.746, 2.736], [10.165, 3.042, 4.362], [0.727, 0.653, 8.305], [8.477, 8.262, 9.891], [8.703, 10.386, 3.152], [4.185, 10.04, 3.799], [6.689, 9.865, 8.406], [3.048, 7.581, 0.177], [2.824, 6.036, 2.842], [1.06, 3.504, 9.071], [1.751, 8.945, 6.852], [2.372, 3.764, 4.305], [0.669, 9.05, 3.46], [1.113, 3.223, 6.696], [9.123, 2.349, 7.278], [10.414, 9.835, 0.728], [3.548, 2.117, 2.482], [4.446, 1.733, 9.192], [7.214, 10.157, 5.633], [0.829, 3.298, 1.642], [4.146, 10.342, 1.003], [0.845, 0.984, 2.853], [3.633, 3.992, 7.212], [8.561, 2.244, 1.875], [0.408, 7.672, 9.6], [7.066, 7.506, 7.093], [10.341, 0.364, 5.601], [9.656, 7.267, 1.859], [4.87, 6.1, 1.518], [1.929, 6.014, 8.049], [9.326, 9.063, 7.415], [7.576, 2.853, 9.684], [6.364, 2.144, 7.16], [0.419, 6.162, 4.351], [3.524, 9.708, 9.167], [7.379, 5.732, 0.434], [4.876, 1.937, 4.868], [2.01, 5.391, 0.237]], "O": [[5.37, 4.272, 9.795], [5.414, 6.623, 9.131], [8.921, 8.01, 4.504], [9.388, 6.394, 7.738], [9.804, 4.962, 0.203], [4.026, 7.871, 7.25], [5.32, 5.847, 6.516], [2.835, 5.984, 5.509], [7.623, 1.985, 4.531], [4.644, 7.276, 4.179], [8.244, 5.253, 5.628], [6.127, 1.143, 2.534], [7.58, 0.279, 0.319], [9.81, 1.693, 10.096]], "Si": [[1.94, 5.464, 4.121], [8.886, 5.713, 1.361], [7.588, 9.208, 7.1], [4.179, 4.925, 5.898], [3.141, 6.202, 1.193], [0.805, 4.205, 0.171], [4.172, 8.878, 0.094], [5.953, 6.712, 0.289], [1.877, 1.934, 1.853], [6.401, 1.442, 5.591], [1.986, 4.282, 7.78], [0.558, 0.584, 10.042], [0.262, 2.378, 7.971], [10.264, 10.181, 2.378], [9.812, 3.251, 2.578], [3.96, 3.086, 3.881], [4.53, 5.953, 3.199], [6.978, 4.471, 9.748], [1.826, 6.733, 9.607], [5.482, 7.05, 7.582], [8.301, 1.748, 0.245], [9.496, 7.782, 8.553], [1.035, 0.086, 4.356], [9.879, 8.245, 0.445], [0.292, 9.968, 7.046], [7.876, 9.235, 4.157], [3.483, 0.756, 10.083], [7.714, 2.953, 7.938], [1.346, 2.705, 5.118], [3.817, 0.626, 5.191], [7.139, 9.346, 9.979], [7.682, 1.274, 2.917], [3.295, 9.414, 7.525], [7.978, 5.939, 7.046], [5.21, 8.711, 3.798], [4.556, 0.669, 2.418], [10.219, 7.577, 3.56]]}}, "run_times": ["melt and quench on the learned potential PET-MAD-S 1.6 (with VASP's single points, to correct its pressure), 6 runs (101 to 103 atoms): 3,566 to 6,379 s each on 4 vCPUs (AMD EPYC).", "r²SCAN+rVV10 relaxation in VASP, 6 runs (101 to 103 atoms): 154 to 390 s each on 16 vCPUs (AMD EPYC, Intel Xeon).", "r²SCAN response to a field in VASP, 4 runs (101 to 103 atoms): 446 to 897 s each on 16 vCPUs (AMD EPYC, Intel Xeon).", "r²SCAN+rVV10 force constants in VASP, 4 runs (101 to 103 atoms): 483 to 638 s each on 16 vCPUs (AMD EPYC).", "r²SCAN+rVV10 elastic constants in VASP, 6 runs (101 to 103 atoms): 536 to 783 s each on 16 vCPUs (AMD EPYC, Intel Xeon).", "HSE06 levels in VASP, 4 runs (101 to 103 atoms): 85 to 126 s each on 16 vCPUs (AMD EPYC, Intel Xeon).", "r²SCAN optical spectrum in VASP, 4 runs (101 to 103 atoms): 316 to 543 s each on 16 vCPUs (AMD EPYC, Intel Xeon)."]}